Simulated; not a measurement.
{"formula": "C12H21NO3S", "space_group": "P2_1", "property": "electric field gradients and quadrupole couplings", "method": {"name": "r²SCAN+rVV10", "program": "dft", "known_error": "In our tests on 74 crystals, 83 quadrupole couplings of various elements lay typically 10% from the measured ones, and within 25% four times in five, though small ones can be far off."}, "notes": ["The gradients are for atoms at rest. Vzz is the tensor's principal value of largest size. A coupling is the size of eQVzz/h, for the isotope's tabulated quadrupole moment Q (Stone, IAEA, INDC(NDS)-0833, 2021). A site's number counts its element's sites in the structure's order.", "Our tests had no ²H, and no ¹⁴N in a molecule. Where water or a CH₃, NH₃ or NH₄ group turns, a measured coupling is an average, and can be far smaller.", "The remaining notes are on the crystal's structure and ground state.", "In a crystal of molecules, the gap in r²SCAN+rVV10 was typically 35 to 45% narrower than by G₀W₀ in our tests."], "caution": "Some of these results are doubtful; see the notes after them.", "structure": {"cell": {"a": 6.237, "b": 8.103, "c": 12.941, "beta": 93.44}, "sites": [["C", "2a", 0.015, -0.0032, 0.2519], ["C", "2a", 0.056, 0.9347, 0.1409], ["C", "2a", 0.0419, 0.3767, 0.4792], ["C", "2a", 0.0767, 0.0622, 0.0533], ["C", "2a", 0.1525, 0.3325, 0.8553], ["C", "2a", 0.1151, 0.5352, 0.3172], ["C", "2a", 0.2195, 0.4406, 0.7643], ["C", "2a", 0.2042, 0.4156, 0.3994], ["C", "2a", 0.2734, 0.8594, 0.1162], ["C", "2a", 0.3053, 1, 0.0352], ["C", "2a", 0.3395, 0.934, 0.9296], ["C", "2a", 0.4126, 0.4813, 0.452], ["H", "2a", -0.0318, 0.252, 0.2357], ["H", "2a", -0.044, 0.4991, 0.2856], ["H", "2a", 0.035, 0.5372, 0.0131], ["H", "2a", 0.0084, 0.4891, 0.5221], ["H", "2a", 0.0662, 0.192, 0.0745], ["H", "2a", 0.1082, 0.8302, 0.5575], ["H", "2a", 0.1061, 0.92, 0.3087], ["H", "2a", 0.1061, 0.2851, 0.5349], ["H", "2a", 0.1189, 0.2051, 0.8323], ["H", "2a", 0.1018, 0.6569, 0.3527], ["H", "2a", 0.2578, 0.3334, 0.9256], ["H", "2a", 0.2216, 0.5471, 0.2536], ["H", "2a", 0.2606, 0.7365, 0.0817], ["H", "2a", 0.2916, 0.3813, 0.6988], ["H", "2a", 0.3207, 0.5444, 0.79], ["H", "2a", 0.3948, 0.8564, 0.1804], ["H", "2a", 0.4343, 0.0849, 0.0597], ["H", "2a", 0.3769, 0.5933, 0.4946], ["H", "2a", 0.4454, 0.3688, 0.1608], ["H", "2a", 0.485, 0.3932, 0.5078], ["H", "2a", 0.47, 1.0106, 0.6046], ["O", "2a", 0.1935, 0.8846, 0.8703], ["O", "2a", 0.4451, 0.2644, 0.2643], ["O", "2a", 0.4556, 0.4268, 0.0923], ["N", "2a", 0.0466, 0.1675, 0.283], ["S", "2a", 0.2802, 0.2178, 0.3396]], "relaxed_in": "r²SCAN+rVV10", "starting_structure": "a measured one from the Crystallography Open Database"}, "values": {"sites": {"C1": {"Vzz_1e21_V_per_m2": 2.79, "asymmetry": 0.08}, "C2": {"Vzz_1e21_V_per_m2": 0.27, "asymmetry": 0.54}, "C3": {"Vzz_1e21_V_per_m2": 0.81, "asymmetry": 0.46}, "C4": {"Vzz_1e21_V_per_m2": -1.11, "asymmetry": 0.66}, "C5": {"Vzz_1e21_V_per_m2": -0.78, "asymmetry": 0.35}, "C6": {"Vzz_1e21_V_per_m2": 0.95, "asymmetry": 0.39}, "C7": {"Vzz_1e21_V_per_m2": -0.8, "asymmetry": 0.31}, "C8": {"Vzz_1e21_V_per_m2": 1.9, "asymmetry": 0.07}, "C9": {"Vzz_1e21_V_per_m2": 1.23, "asymmetry": 0.57}, "C10": {"Vzz_1e21_V_per_m2": -0.74, "asymmetry": 0.75}, "C11": {"Vzz_1e21_V_per_m2": 3.99, "asymmetry": 0.89}, "C12": {"Vzz_1e21_V_per_m2": 0.81, "asymmetry": 0.41}, "H1": {"Vzz_1e21_V_per_m2": 3.16, "asymmetry": 0.19, "isotope": "2H", "quadrupole_coupling_size_MHz": 0.219, "highest_NQR_line_MHz": 0.174}, "H2": {"Vzz_1e21_V_per_m2": 2.73, "asymmetry": 0.04, "isotope": "2H", "quadrupole_coupling_size_MHz": 0.189, "highest_NQR_line_MHz": 0.144}, "H3": {"Vzz_1e21_V_per_m2": 2.75, "asymmetry": 0.01, "isotope": "2H", "quadrupole_coupling_size_MHz": 0.19, "highest_NQR_line_MHz": 0.143}, "H4": {"Vzz_1e21_V_per_m2": 2.76, "asymmetry": 0.03, "isotope": "2H", "quadrupole_coupling_size_MHz": 0.19, "highest_NQR_line_MHz": 0.144}, "H5": {"Vzz_1e21_V_per_m2": 2.75, "asymmetry": 0.02, "isotope": "2H", "quadrupole_coupling_size_MHz": 0.19, "highest_NQR_line_MHz": 0.143}, "H6": {"Vzz_1e21_V_per_m2": 2.78, "asymmetry": 0.03, "isotope": "2H", "quadrupole_coupling_size_MHz": 0.192, "highest_NQR_line_MHz": 0.146}, "H7": {"Vzz_1e21_V_per_m2": 2.68, "asymmetry": 0.08, "isotope": "2H", "quadrupole_coupling_size_MHz": 0.185, "highest_NQR_line_MHz": 0.143}, "H8": {"Vzz_1e21_V_per_m2": 2.78, "asymmetry": 0.04, "isotope": "2H", "quadrupole_coupling_size_MHz": 0.192, "highest_NQR_line_MHz": 0.146}, "H9": {"Vzz_1e21_V_per_m2": 2.79, "asymmetry": 0.01, "isotope": "2H", "quadrupole_coupling_size_MHz": 0.192, "highest_NQR_line_MHz": 0.145}, "H10": {"Vzz_1e21_V_per_m2": 2.82, "asymmetry": 0.03, "isotope": "2H", "quadrupole_coupling_size_MHz": 0.195, "highest_NQR_line_MHz": 0.147}, "H11": {"Vzz_1e21_V_per_m2": 2.76, "asymmetry": 0.01, "isotope": "2H", "quadrupole_coupling_size_MHz": 0.191, "highest_NQR_line_MHz": 0.143}, "H12": {"Vzz_1e21_V_per_m2": 2.76, "asymmetry": 0.03, "isotope": "2H", "quadrupole_coupling_size_MHz": 0.191, "highest_NQR_line_MHz": 0.145}, "H13": {"Vzz_1e21_V_per_m2": 2.75, "asymmetry": 0.03, "isotope": "2H", "quadrupole_coupling_size_MHz": 0.19, "highest_NQR_line_MHz": 0.144}, "H14": {"Vzz_1e21_V_per_m2": 2.81, "asymmetry": 0.01, "isotope": "2H", "quadrupole_coupling_size_MHz": 0.194, "highest_NQR_line_MHz": 0.147}, "H15": {"Vzz_1e21_V_per_m2": 2.71, "asymmetry": 0.02, "isotope": "2H", "quadrupole_coupling_size_MHz": 0.187, "highest_NQR_line_MHz": 0.141}, "H16": {"Vzz_1e21_V_per_m2": 2.8, "asymmetry": 0.02, "isotope": "2H", "quadrupole_coupling_size_MHz": 0.194, "highest_NQR_line_MHz": 0.146}, "H17": {"Vzz_1e21_V_per_m2": 2.77, "asymmetry": 0.03, "isotope": "2H", "quadrupole_coupling_size_MHz": 0.191, "highest_NQR_line_MHz": 0.145}, "H18": {"Vzz_1e21_V_per_m2": 2.8, "asymmetry": 0.03, "isotope": "2H", "quadrupole_coupling_size_MHz": 0.193, "highest_NQR_line_MHz": 0.146}, "H19": {"Vzz_1e21_V_per_m2": 2.44, "asymmetry": 0.13, "isotope": "2H", "quadrupole_coupling_size_MHz": 0.169, "highest_NQR_line_MHz": 0.132}, "H20": {"Vzz_1e21_V_per_m2": 2.78, "asymmetry": 0.03, "isotope": "2H", "quadrupole_coupling_size_MHz": 0.192, "highest_NQR_line_MHz": 0.146}, "H21": {"Vzz_1e21_V_per_m2": 2.79, "asymmetry": 0.03, "isotope": "2H", "quadrupole_coupling_size_MHz": 0.193, "highest_NQR_line_MHz": 0.146}, "O1": {"Vzz_1e21_V_per_m2": -14.6, "asymmetry": 0.15, "isotope": "17O", "quadrupole_coupling_size_MHz": 9.06, "highest_NQR_line_MHz": 2.7}, "O2": {"Vzz_1e21_V_per_m2": 14.1, "asymmetry": 0.26, "isotope": "17O", "quadrupole_coupling_size_MHz": 8.74, "highest_NQR_line_MHz": 2.59}, "O3": {"Vzz_1e21_V_per_m2": 12.3, "asymmetry": 0.21, "isotope": "17O", "quadrupole_coupling_size_MHz": 7.6, "highest_NQR_line_MHz": 2.26}, "N": {"Vzz_1e21_V_per_m2": -9.69, "asymmetry": 0.32, "Vzz_axis": "at 76° to the line to its nearest atom, an H", "isotope": "14N", "quadrupole_coupling_size_MHz": 4.79, "highest_NQR_line_MHz": 3.97}, "S": {"Vzz_1e21_V_per_m2": -20.7, "asymmetry": 0.41, "isotope": "33S", "quadrupole_coupling_size_MHz": 34.8, "highest_NQR_line_MHz": 17.9}}}, "ground_state": {"method": "r²SCAN+rVV10", "program": "dft", "energy_above_hull_meV_per_atom": 168, "magnetic_order": "none"}, "notes_on_the_results": {"notes": ["By Löwdin's projections, N's p orbital along the axis of Vzz holds 1.74 electrons, and the two across it 1.23 each on average. These counts move charge from anions to cations, so they compare only between sites with like neighbours, and to about 0.03 electron. In our tests such counts followed large changes of a gradient, but not always those of about 10%.", "Where the asymmetry is near 1, Vzz's sign and axis say little.", "The remaining notes are on the crystal's structure and ground state.", "Its volume ends 7% smaller than in the measured structure from which it began. The calculation leaves out thermal and zero-point expansion."]}, "run_times": {"this_property": ["r²SCAN+rVV10 single point with electric field gradients (76 atoms, 72 k-points): 59 s on 16 vCPUs (Intel Xeon).", "r²SCAN+rVV10 single point (76 atoms, 72 k-points): 85 s on 16 vCPUs (Intel Xeon).", "Together these used 38 vCPU-minutes."]}}